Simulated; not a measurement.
{"formula": "Cu2WTe4", "space_group": "I-42m", "property": "infrared spectrum", "method": {"name": "r²SCAN+rVV10, from the harmonic vibrations at Γ and the Born charges, with the response to a field in r²SCAN", "program": "dft", "known_error": "In our tests of r²SCAN on 200 measured infrared and Raman lines of 41 crystals, half of the frequencies were within 1.6% and nine in ten within 7%, soft ones worst, but no intensity was compared with a measurement."}, "notes": ["By symmetry, the optical modes are 2A1 + B1, seen in Raman spectra alone; 3B2 + 5E, seen in both Raman and infrared spectra; and 2A2, seen in neither.", "Only a few kinds of bond are examined in naming a mode's motion, so it may also stretch others.", "The lines are at their harmonic, transverse frequencies. Stability away from Γ wasn't calculated. Intensities are areas, averaged over directions and for a mole of the formula as it's written. A relative one has the largest as 100, and is null where symmetry forbids the line. Brackets give the direction of the field that is absorbed. Only the main shares of the kinetic energy are given.", "The values leave out spin–orbit coupling.", "The remaining notes are on the crystal's structure and ground state.", "r²SCAN+rVV10 puts Cu's and Ag's filled d levels too high, so such a compound's gap is typically 0.6 to 1.1 eV too narrow, and can close.", "With spin–orbit coupling a gap in r²SCAN+rVV10 is usually too narrow, so it needn't be nearer the real one than the gap without."], "structure": {"cell": {"a": 5.728, "c": 11.866}, "sites": [["Cu", "4c", 0, 0.5, 0], ["W", "2a", 0, 0, 0], ["Te", "8i", 0.2509, 0.2509, 0.1326]], "relaxed_in": "r²SCAN+rVV10", "starting_structure": "a calculated one from the Alexandria database"}, "values": {"infrared_active_lines": 8, "strongest_line_cm-1": 239, "its_intensity_km_per_mol": 106, "total_intensity_km_per_mol": 145, "highest_polar_longitudinal_frequency_cm-1": 247, "lines": [{"frequency_cm-1": 63, "symmetry": "E (⊥ c)", "relative_intensity": 2, "raman_active": true, "kinetic_energy": "Te 81%, Cu 18%"}, {"frequency_cm-1": 72, "symmetry": "A2", "relative_intensity": null, "raman_active": false, "kinetic_energy": "Te 67%, Cu 33%"}, {"frequency_cm-1": 74, "symmetry": "B2 (∥ c)", "relative_intensity": 4, "raman_active": true, "kinetic_energy": "Te 75%, W 23%"}, {"frequency_cm-1": 103, "symmetry": "E (⊥ c)", "relative_intensity": 17, "raman_active": true, "kinetic_energy": "Te 68%, W 21%"}, {"frequency_cm-1": 104, "symmetry": "A1", "relative_intensity": null, "raman_active": true, "kinetic_energy": "Te 100%"}, {"frequency_cm-1": 136, "symmetry": "B1", "relative_intensity": null, "raman_active": true, "kinetic_energy": "Te 100%"}, {"frequency_cm-1": 154, "symmetry": "E (⊥ c)", "relative_intensity": 2, "raman_active": true, "kinetic_energy": "Cu 72%", "motion": "stretches Cu–Te"}, {"frequency_cm-1": 171, "symmetry": "B2 (∥ c)", "relative_intensity": 1, "raman_active": true, "kinetic_energy": "Cu 71%, W 16%", "motion": "stretches Cu–Te"}, {"frequency_cm-1": 181, "symmetry": "E (⊥ c)", "relative_intensity": 1, "raman_active": true, "kinetic_energy": "Cu 71%, Te 29%", "motion": "stretches Cu–Te"}, {"frequency_cm-1": 186, "symmetry": "A2", "relative_intensity": null, "raman_active": false, "kinetic_energy": "Cu 67%, Te 33%", "motion": "stretches Cu–Te"}, {"frequency_cm-1": 192, "symmetry": "A1", "relative_intensity": null, "raman_active": true, "kinetic_energy": "Te 100%", "motion": "stretches W–Te"}, {"frequency_cm-1": 239, "symmetry": "E (⊥ c)", "relative_intensity": 100, "raman_active": true, "kinetic_energy": "Te 44%, W 43%", "motion": "stretches W–Te"}, {"frequency_cm-1": 246, "symmetry": "B2 (∥ c)", "relative_intensity": 9, "raman_active": true, "kinetic_energy": "Te 49%, W 39%", "motion": "stretches W–Te"}]}, "ground_state": {"method": "r²SCAN+rVV10", "program": "dft", "energy_above_hull_meV_per_atom": 34, "magnetic_order": "none"}, "notes_on_the_results": {"notes": ["The Born charges, as means over directions and each element's atoms, are 0.08 for Cu, 1.34 for W and −0.37 for Te. A line's dipole needn't follow from the mean Born charges, since their principal values run from 0.61 to 1.71 for W and from −1.75 to 0.51 for Te.", "The remaining notes are on the crystal's structure and ground state.", "An estimate puts this formula's other structure higher. It rests on a stored DFT result in the DFT code's r²SCAN+rVV10."]}, "run_times": {"this_property": ["r²SCAN+rVV10 finite-difference Γ-point phonons with their ground state (7 atoms, 147 k-points): 94 s on 16 vCPUs (Intel Xeon).", "r²SCAN DFPT permittivity and Born charges with their ground state (7 atoms, 147 k-points, further k-points of its own for the field's response): 31 s on 16 vCPUs (Intel Xeon).", "Together these used 33 vCPU-minutes."]}}